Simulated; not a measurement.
{"fragment": "CHCHCCH", "formula": "C4H3", "face": "Pt(111)", "about": "Part of a network of reactions for the thermal atomic layer deposition of Pt on itself. The slab was cut from the crystal at rev-vdW-DF2's lattice (a = 3.954 Å), and is 6.8 Å thick, with its lowest 50% of atoms held. In rev-vdW-DF2's tests of this slab with Cl, CO and an adatom, a finer k-mesh than the energies' moved an energy of adsorption by up to 0.02 eV (1.5%), a wider cell (where the site was the same) by 0.03 eV (1.7%), and more held layers by 0.04 eV (2.7%), where the percentages are of those energies' mean size.", "method": "Plane-wave PAW DFT. rev-vdW-DF2 made the structures and vibrations, from starts that learned potentials proposed, and r²SCAN+rVV10, optB88-vdW and RPBE are single points on those structures. optB88-vdW is close kin to rev-vdW-DF2, so their agreement shows little, and RPBE has no dispersion, so it binds large fragments too weakly. A star marks what is adsorbed. Each fragment is alone in its cell on a clean face, where a film that grows is crowded and rough. Energies are electronic, with no zero-point energy unless they say so. The slab is Pt76, with its lowest 38 atoms held, in a cell of 1.29 nm² by 22.5 Å, with a dipole correction. Its k-mesh is 2×2 shifted for structures and 3×3 shifted for energies, which are extrapolated from a Gaussian smearing of 0.2 eV. Each energy had a search for lower electronic states. rev-vdW-DF2's also tested for a magnet, and the other methods have spin only where it found one. Free molecules and solids were relaxed in rev-vdW-DF2 too, in cells and meshes of their own, and each method has one cutoff for them and the slab. Atoms count as bonded within 1.22 times the sum of their covalent radii plus 0.1 Å, and hollows of different stacking aren't told apart. Wavenumbers are with the slab held still, so by the reduced mass the stretch of a bond to one of its atoms is too low, by up to about half where that atom is much the lighter.", "search": "The learned potential PET-MAD relaxed 112 starts, which were made by docking it at random sites. It then tried 64 changes to the lowest. Another learned potential relaxed 144 more starts. DFT relaxed 3 of the proposed structures.", "known_errors": ["Against 9 binding energies of H, O and small molecules on Ru, Rh and Ir, derived from measurements, the mean absolute error was 0.33 eV (29% of the mean size) in rev-vdW-DF2, 0.49 (43%) in r²SCAN+rVV10, 0.33 (29%) in optB88-vdW and 0.29 (25%) in RPBE. In rev-vdW-DF2, all of them were too strong. RPBE's error is mostly that of NH₃ and two alkanes, which it binds too weakly or not at all. In rev-vdW-DF2, 7 differences between them of over 0.2 eV (0.61 on average) were 25% off, and 100% had the right sign. So rev-vdW-DF2 missed our pass mark (0.2 eV and 25%, with differences under 50% off and 85% right in sign). Trends between faces are barely tested. No measured case had a halogen, a precursor or a large ligand, or was on Mo or a compound.", "A random 75 early fragments were searched again, about three times as hard and from another seed. In rev-vdW-DF2 that found a state over 0.1 eV lower (3% of a mean formation energy) in 6 of them, by at most 0.8 eV. The larger ones among them had had about 50 to 65 starts on PET-MAD, where later ones have 112."], "first_starts_that_became_something_else_on_PET-MAD": {"cyclo[CCHCHCH]*": 2, "CHCCCH* + H*": 1}, "formation_energy_eV": {"reaction": "4 CH4(g) → CHCHCCH* + 6.5 H2(g)", "rev-vdW-DF2": 4.26, "r²SCAN+rVV10": 4.46, "optB88-vdW": 4.43, "RPBE": 5.83, "range": "1.57 eV, 33% of their mean size (0.20 eV without RPBE)", "signs": "agree"}, "in_rev-vdW-DF2": {"bonded": "C to 2 Pt (×3); C to 1 Pt", "bonds_to_the_slab_Å": {"C1–Pt(s)": [2.06, 2.1], "C3–Pt(s)": [1.97, 2.3], "C4–Pt(s)": [2.24], "C6–Pt(s)": [2.02, 2.15]}, "own_bonds_Å": {"C1–H2": 1.1, "C1–C3": 1.42, "C3–C4": 1.45, "C4–H5": 1.1, "C4–C6": 1.44, "C6–H7": 1.1}, "bader_charge_e": -0.17, "bader_charges_e": {"C1": -0.13, "H2": 0.1, "C3": -0.13, "C4": -0.03, "H5": 0.07, "C6": -0.14, "H7": 0.08}, "work_function_eV": {"clean": 5.95, "with_it": 5.22}, "d_band_centre_of_the_bonded_atoms_when_clean_eV": -2.18, "largest_move_of_a_slab_atom_Å": 0.26, "wavenumbers_cm-1": "215 257 330 360 414 467 501 589 603 761 807 888 957 1036 1115 1195 1249 1367 3010 3025 3033", "poses_and_their_eV_above_it_on_the_structures_mesh": [["C to 2 Pt (×3); C to 1 Pt", 0.0], ["C to 2 Pt (×3); C to 1 Pt", 0.08], ["C to 2 Pt (×2); C to 1 Pt", 0.08]], "structure_Å": "C1 0.00 0.00 1.63; H2 -0.25 -0.51 2.56; C3 1.06 0.91 1.43; C4 2.35 1.14 2.05; H5 2.64 0.54 2.92; C6 3.19 2.25 1.68; H7 4.02 2.48 2.36; Pt(s) -1.47 0.27 0.21; Pt(s) 1.06 -0.95 0.08; Pt(s) 0.59 2.10 -0.07; Pt(s) 3.48 0.77 0.15; Pt(s) 2.92 3.58 0.18"}, "run_times": ["a search for a fragment's poses with the learned potential PET-MAD (83 atoms): 609 s on 16 vCPUs (AMD EPYC).", "relaxations with a learned potential, and not DFT (83 atoms): 19 s on one shared H100.", "rev-vdW-DF2 relaxation of a slab, 4 runs (76 to 83 atoms): 85 to 108 s each on 16 vCPUs (AMD EPYC, Intel Xeon).", "rev-vdW-DF2 single point on a slab, with a search for lower electronic states, 4 runs (76 to 83 atoms): 46 to 583 s each on 16 vCPUs (AMD EPYC, Intel Xeon).", "r²SCAN+rVV10 single point on a slab, with a search for lower electronic states, 2 runs (76 to 83 atoms): 208 to 238 s each on 16 vCPUs (AMD EPYC).", "optB88-vdW single point on a slab, with a search for lower electronic states, 2 runs (76 to 83 atoms): 71 to 116 s each on 16 vCPUs (AMD EPYC).", "RPBE single point on a slab, with a search for lower electronic states, 2 runs (76 to 83 atoms): 78 to 95 s each on 16 vCPUs (AMD EPYC).", "rev-vdW-DF2 force constants of an adsorbate by finite differences in the DFT code, 2 runs (83 atoms): 599 to 653 s each on 16 vCPUs (AMD EPYC, Intel Xeon)."]}